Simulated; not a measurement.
{"formula": "Bi4CoAl7O18", "space_group": "P2", "property": "surface energy and band edges", "of": {"face": "(1 0 0)", "terminations": ["Bi, with AlO4 at 1.50 Å beneath it as cut", "Bi, with AlO2 at 1.44 Å beneath it as cut"]}, "method": {"name": "r²SCAN+U (U = 2.3 eV on Co) on a slab, with HSE06 for the band edges that are marked so", "program": "dft", "known_error": "In our tests on ten faces, ionisation energies were on average 0.4 eV off in HSE06 and 0.8 in r²SCAN, and up to 1.1 and 1.7 too low (MgO), and seven faces' affinities 0.3 and 0.4 eV off on average, and up to 0.9 and 1.2; the surface energy is untested. No slab in those tests had a U."}, "notes": ["The band edges are the crystal's own, and leave out the face's states in the gap, which either side may hold.", "The cut isn't flat, but goes round some atoms.", "The slab's two sides differ, so its energy and stress are their means, and any pair of numbers is in the order of the terminations.", "With a U, the d or f electrons at a face may have several states, and no other was sought.", "The slab is bare and stoichiometric. A learned potential (PET-OMat) chose its cut and starting positions, from which r²SCAN+U relaxed it, with its middle held. A reconstruction may have been missed.", "The remaining notes are on the crystal's structure and ground state.", "In a compound of low-spin Fe, Co or Ni without moments, the gap in r²SCAN+U can be too wide as well as too narrow.", "With spin–orbit coupling a gap in r²SCAN+U is usually too narrow, so it needn't be nearer the real one than the gap without."], "caution": "Some of these results are doubtful; see the notes after them.", "structure": {"cell": {"a": 7.73, "b": 5.703, "c": 8.107, "beta": 90.05}, "sites": [["Bi", "2e", 0.1688, 0, 0.6659], ["Bi", "2e", 0.3299, 0.0018, 0.1652], ["Co", "1a", 0, 0.7473, 0], ["Al", "1a", 0, 0.2658, 0], ["Al", "1d", 0.5, 0.2623, 0.5], ["Al", "1d", 0.5, 0.7411, 0.5], ["Al", "2e", 0.1483, 0.501, 0.338], ["Al", "2e", 0.3516, 0.5025, 0.8383], ["O", "1b", 0, 0.5035, 0.5], ["O", "1c", 0.5, 0.5027, 0], ["O", "2e", 0.1259, 0.7523, 0.2069], ["O", "2e", 0.1272, 0.252, 0.2068], ["O", "2e", 0.1379, 0.4982, 0.9126], ["O", "2e", 0.1429, 0.0056, 0.9315], ["O", "2e", 0.3577, 0.0012, 0.4311], ["O", "2e", 0.3624, 0.502, 0.4127], ["O", "2e", 0.372, 0.2526, 0.7063], ["O", "2e", 0.3729, 0.7512, 0.7064]], "relaxed_in": "r²SCAN+U (U = 2.3 eV on Co)", "starting_structure": "a guess, made by putting other elements into another crystal's structure, and relaxing or resizing it with learned potentials", "slab": {"atoms": 90, "thickness_A": 23.2, "surface_cell": {"a": 5.7, "b": 8.11, "gamma": 90.0}}}, "values": {"mean_surface_energy_J_per_m2": 1.2, "ionisation_energy_eV": [5.05, 5.14], "electron_affinity_eV": [2.12, 2.21], "ionisation_energy_hse06_eV": [5.62, 5.7], "electron_affinity_hse06_eV": [1.78, 1.86], "filled_surface_states_above_valence_top_eV": 0.78, "mean_tensile_surface_stress_averaged_over_directions_N_per_m": 0.3, "outer_atoms_move_out_from_slab_middle_A": [{"Bi": -0.08}, {"Bi": -0.09}]}, "ground_state": {"method": "r²SCAN+U", "program": "dft", "energy_above_hull_meV_per_atom": 7, "magnetic_order": "none"}, "notes_on_the_results": {"notes": ["Relaxing forms new Al–O bonds of 1.86 Å in place of severed ones.", "The band edges in HSE06 rest on its gap for the crystal, of 3.84 eV. If this gap lies between the filled and the empty d levels of Co, HSE06 may overstate it, since in pyrite it sets such levels over 1 eV farther apart than GW does (Zhang and Jiang, 2021, Front. Chem. 9, 747972).", "The cut breaks 4.3 Al–O (1.76 Å) and 4.3 Bi–O (2.16 to 2.17 Å) bonds per nm², besides 8.7 Bi–O (2.87 to 2.90 Å) contacts, for the two new faces together.", "The values leave out spin–orbit coupling, which takes the crystal's gap from 2.93 to 2.81 eV, and can move both band edges."]}, "run_times": {"this_property": ["The learned potential PET-OMat, first guess at the structure, which DFT may not use (30 atoms): 10 s on 4 vCPUs (AMD EPYC).", "The learned potential PET-OMat, screening and relaxations of candidate slabs, 4 runs (at most 128 atoms): from 3.1 min (1 face) to 22 min (15 faces) on 16 vCPUs, summing to 39 min.", "r²SCAN+U single point, 14 runs: from 11 s (60 atoms, 6 k-points, cell with vacuum) to 5.7 min (90 atoms, 49 k-points, cell with vacuum) on 16 vCPUs, summing to 17 min.", "r²SCAN+U single point, 4 runs (30 atoms): from 27 s (36 k-points) to 39 s (48 k-points) on 4 vCPUs (Intel Xeon), summing to 2.3 min.", "r²SCAN+U relaxation in a fixed cell, 4 runs (cell with vacuum): from 31 s (60 atoms, 9 k-points, 7 steps) to 76 s (60 atoms, 6 k-points, 9 steps) on 16 vCPUs, summing to 3.5 min.", "r²SCAN+U single point with band energies, 2 runs (90 atoms, 12 k-points, bands at 29 k-points, cell with vacuum): 2.4 to 4.4 min each on 16 vCPUs (Intel Xeon).", "r²SCAN+U single point with band energies, 2 runs (30 atoms, bands at 1 k-point): 21 s (24 k-points) and 29 s (36 k-points) on 4 vCPUs (Intel Xeon).", "HSE06 single point with band energies (30 atoms, 36 k-points, bands at 3 k-points): 54 s on 16 vCPUs (Intel Xeon).", "HSE06 single point, 2 runs (60 atoms, 6 k-points, cell with vacuum): 61 s to 3.9 min each on 16 vCPUs.", "Together these used 20 vCPU-hours.", "These runs were for 4 cuts of its faces together."]}}